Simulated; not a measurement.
{"formula": "Sr2GeO4", "space_group": "P2_1/c", "property": "point defect", "of": {"defect": "interstitial O"}, "method": {"name": "r²SCAN supercell at one k-point, searched from several starting structures in PBEsol, corrected for its size, and set against HSE06's band edges, with the energies of the states that are stable or nearly so from a larger supercell of 252 atoms", "program": "VASP 6.6.1, with our DFT code for the band edges and the permittivity, and pydefect 0.10.1 for the correction", "known_error": "This sort of defect wasn't checked systematically, but donors' levels deeper than 0.1 eV were 0.4 eV from measured ones on average, and anion vacancies' 0.6 eV; formation energies were 0.5 eV off for Schottky and Frenkel pairs, nearly all in halides, and a like calculation of neutral oxygen vacancies was 0.8 eV off; those tests had no larger supercell."}, "notes": ["Charges from +2 to −2 were calculated, in a supercell of 112 atoms whose images lie 12.3 Å apart. There, at one mean-value k-point, away from Γ, VASP relaxed 73 defect structures with PBEsol, and then, with r²SCAN, the best at each charge that the defect held. A relaxation stops, often at its first step in the second functional, once it is predicted to gain under 4 meV more in the first or 8 meV in the second, and that gain is counted. One that runs out of steps may have up to 50 meV left. The size correction (after Kumagai and Oba) uses a static permittivity of 11.3 to 13.6 by axis.", "The remaining notes are on the crystal's structure and ground state.", "The gap in r²SCAN is typically 20 to 30% too narrow, by our tests."], "caution": "Some of these results are doubtful; see the notes after them.", "values": {"host_band_gap_eV": 5.52, "stable_charges": [2, 1, 0, -1, -2], "transition_levels": [{"charges": "+2/+1", "above_valence_band_eV": 0.84, "below_conduction_band_eV": 4.68}, {"charges": "+1/0", "above_valence_band_eV": 1.16, "below_conduction_band_eV": 4.36}, {"charges": "0/-1", "above_valence_band_eV": 2.58, "below_conduction_band_eV": 2.94}, {"charges": "-1/-2", "above_valence_band_eV": 2.71, "below_conduction_band_eV": 2.81}], "formation_energy_with_fermi_level_at_valence_band_top_eV": {"+2": 0.3, "+1": 1.14, "0": 2.3, "-1": 4.88, "-2": 7.59}, "formation_energy_with_fermi_level_in_mid_gap_eV": 2.07, "growth_for_these_energies": {"favours_the_defect": "most", "chemical_potentials_from_elements_at_0_K_eV": {"O": -1.1}, "in_equilibrium_with": ["O₂ gas at 1000 K and 1 bar"]}, "opposite_growth": {"chemical_potentials_from_elements_at_0_K_eV": {"O": -3.66}, "in_equilibrium_with": ["elemental Ge", "solid SrO from the Materials Project"], "adds_to_formation_energy_eV": 2.56}, "unpaired_electrons": {"+2": 2, "+1": 1, "0": 0, "-1": 1, "-2": 0}, "capture_of_a_carrier": {"charge_before": -1, "captures": "electron", "zero_phonon_line_eV": 2.81, "relaxation_energy_eV": 1.86, "mean_phonon_energy_meV": 63, "huang_rhys_factor": 29.5, "classical_barrier_to_nonradiative_capture_eV": 0.12, "emission_peak_if_radiative_eV": 0.95, "emission_width_at_300_K_eV": 0.88}}, "structure": {"cell": {"a": 5.843, "b": 7.218, "c": 11.095, "beta": 116.92}, "sites": [["Sr", "4e", 0.0193, 0.0028, 0.3002], ["Sr", "4e", 0.2994, 0.6535, 0.571], ["Ge", "4e", 0.347, 0.217, 0.5821], ["O", "4e", 0.1437, 0.1693, 0.1379], ["O", "4e", 0.2653, 0.1709, 0.9253], ["O", "4e", 0.2754, 0.5176, 0.061], ["O", "4e", 0.3268, 0.7472, 0.3081]], "relaxed_in": "r²SCAN", "starting_structure": "a calculated one from the Materials Project"}, "ground_state": {"method": "r²SCAN", "program": "our DFT code", "energy_above_hull_meV_per_atom": 0, "magnetic_order": "none"}, "notes_on_the_results": {"notes": ["Aligned by the mean electrostatic potential, HSE06's valence-band top lies 0.80 eV below r²SCAN's, and its conduction-band bottom 0.21 eV above r²SCAN's, whose gap is 4.51 eV with the supercell's settings. Unless it is said below, a deep level stays put while those edges move, so its depth changes by that edge's shift.", "With r²SCAN, VASP also relaxed the states that are stable or nearly so in a larger supercell, of 252 atoms whose images lie 15.6 Å apart, and corrected them likewise. That changed their energies by +0.08 eV at +2, +0.07 eV at +1, −0.02 eV at 0, 0.00 eV at −1 and +0.02 eV at −2. The results include those changes, while the structures, the relaxation that follows a capture and any other state's energy are the first cell's. Counting from the valence-band top, the first cell alone gave (+2/+1) at 0.84 eV; (+1/0) at 1.25 eV; (0/−1) at 2.57 eV; (−1/−2) at 2.69 eV.", "At a charge of −2, it has 1 Ge at 1.82 Å and 3 Sr at 2.36 to 2.48 Å, and one O atom has moved 1.3 Å away from it. At a charge of −1, with one unpaired electron and 89% of the atoms' spin on two O, it has 1 Ge at 1.85 Å, 1 O at 2.13 Å and 3 Sr at 2.40 to 2.59 Å, and one O atom has moved 1.1 Å away from it. At a charge of 0, it has 1 O at 1.50 Å. At a charge of +1, with one unpaired electron and 86% of the atoms' spin on two O, it has 1 O at 1.36 Å, and one Ge atom has moved 0.9 Å away from it. At a charge of +2, with two unpaired electrons and 74% of the atoms' spin on two O, it has 1 O at 1.28 Å, and one Ge atom has moved 1.0 Å away from it.", "From its element at 0 K, whatever else that would form, it costs 1.10 eV less.", "At a charge of −1 the defect can capture an electron from the conduction-band bottom, which frees 2.81 eV. The atoms then move, by 4.2 amu^½ Å in mass-weighted distance, and give 1.86 eV to phonons, so the emission peaks at 0.95 eV. Of that relaxation, 0.42 eV is the correction for the cell's size, mostly for the ions' polarisation beyond it. The motion and its forces are only those within the cell. By the forces that set off that motion, the phonons' mean energy is 63 meV, and so the Huang–Rhys factor is 29. That makes the band 0.81 eV wide at half its height in the cold, and 0.88 eV at 300 K. The two states' parabolas cross 0.12 eV up, which is the classical barrier to capture without light. Any error in HSE06's gap passes into these energies. Stiff modes rule the phonons' mean energy, so the Huang–Rhys factor is a lower bound. The electron is taken from its band's edge, though by this method it first traps itself in this crystal, by 0.45 eV, which would lower the zero-phonon line by as much. In our tests in GaN, this method's emission peaks were 0.15 to 0.9 eV too low.", "O₂ is taken as no richer than at 1000 K and 1 bar, and all else is at 0 K. With the Fermi level less than 1.72 eV below the conduction-band bottom its energy is below zero, so it would form until it had pushed the Fermi level back.", "By this method, the last hole at a charge of +2 and +1 is bound hardly more deeply, if at all, than one that traps itself in the perfect crystal, which gains 1.14 eV with its self-interaction avoided. So it may belong or pass to the host, and those charges may not be stable. The charge −1 is stable by only 0.07 eV, which is within this method's error, so it may not be stable at all. Each charge's spin was chosen at a k-point that splits degenerate levels, and in PBEsol unless another came close there, so a higher one may be the true one. Only its likeliest places were calculated, so a lower one may have been missed. Only the nearest neighbours are listed, so longer bonds may be left out. HSE06 often makes so wide a gap too narrow, by a few tenths of an eV or, in the widest, by over 2 eV, so levels may lie further from one edge or both than is given, and one just inside the true gap may be missed. The edges' error also passes into the formation energies of charged states, and of those with a shallow or localised carrier.", "Another form of this crystal is 1 meV per atom lower, so this one may be unstable to a distortion that this supercell can't hold."]}, "run_times": {"this_property": ["Our DFT code, r²SCAN single point (28 atoms, 24 k-points): 16 s on 4 vCPUs (AMD EPYC).", "Our DFT code, HSE06 single point with band energies (28 atoms, 18 k-points, bands at 7 k-points): 3.9 min on 16 vCPUs (AMD EPYC).", "Our DFT code, r²SCAN single point with band energies (28 atoms, 48 k-points, bands at 4 k-points): 10 s on 16 vCPUs (AMD EPYC).", "Our DFT code, r²SCAN DFPT Γ-point phonons, permittivity and Born charges with their ground state (28 atoms, 24 k-points, further k-points of its own for the field's response): 3.1 min on 4 vCPUs (Intel Xeon 6975P-C).", "pydefect, finite-size charge corrections, 61 runs: 2 to 3 s each on 4 vCPUs, summing to 2.3 min.", "Its runs, timed or not, include those on the perfect crystal, and any on an element, but not those behind its hull of competing phases."]}}